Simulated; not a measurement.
{"material": "amorphous SiO₂/largely crystalline HfO₂ with an oxide layer of 75% Ra and 25% Dy", "family": "dipole layers between amorphous silica and largely crystalline hafnia", "design": {"dopant": "Ra", "codopant": "Dy", "share": 25}, "added_cations_1e14_per_cm2": {"Dy": 1.81, "Ra": 5.44}, "method": "Learned potentials made this structure. NEP89 quenched the two films, and PET-MAD relaxed them, and then, with every mass set to 25 u, melted the middle of the stack at 5000 K, held it at 3200 K for 4.5 ps, cooled it to 1400 K in 9 ps and then to 100 K, and relaxed it. r²SCAN in our DFT code at 500 eV (PAW, Γ point, dipole correction) then relaxed it for up to 12 steps, towards 0.12 eV/Å. Atoms tagged 0 stayed where the potentials put them, and those tagged 2 moved as one body. The undoped stacks' and crystalline oxides' values were calculated beforehand in our DFT code, with the same PAW files. A threshold shift is the vacuum step of a blank, which is the same stack with a layer of HfO₂, less this stack's. The learned potential is poor for open 4f shells, so it melted Y in place of Dy, and only the DFT relaxation tells the two apart. There Dy is trivalent, with its 4f electrons held in the core, so their levels are left out of the gap.", "check_against_measurements": "This method missed its check: for six elements, differences between mean shifts were 0.32 V off, where 0.25 was allowed and predicting no change gives 0.44. That supports a large change's direction, and not its size. The other quantities are unchecked. Measured with Dy alone, in other stacks: about −0.25 V from a 1 nm cap, of which an unknown share reached the interface (Van Elshocht et al., Journal of Vacuum Science and Technology B 27, 209, 2009). No measured shift was compared for Ra.", "limits": "There is no silicon channel, gate metal or fixed charge, and the layer was put at the interface by hand. The potentials have no explicit long-range electrostatics. PET-MAD's energies favour large dipoles more than r²SCAN's do, so it probably exaggerates differences between layers. The slab's free faces can set its gap. The melt's height is fixed by an assumed volume for each oxide, which the added thickness mostly repeats.", "note": "This is one small glass. Its step scatters from glass to glass by 0.6 to 1.2 V, depending on the layer, so only the mean of many is a prediction. A state's shares are as our DFT code divides it among the atoms, and another division would give other shares.", "caution": "Some of these results are doubtful; see the notes after them.", "zero_of_the_shifts": "The blank only adds HfO₂ to HfO₂, which should shift nothing, yet its vacuum step lies 0.26 ± 0.05 V from that of the stack with no layer, for an unknown cause. So the zero of these shifts is unsure by about that much, and those from the blank were mostly more negative than the measured ones.", "threshold_shift_of_all_cells_V": {"mean": -1.025, "standard_error": 0.08, "cells": 124, "mean_from_the_stack_with_no_layer": -0.768}, "r2SCAN": {"vacuum_step_hafnia_less_silica_eV": 0.777, "slab_gap_eV": 3.368, "highest_filled_state_shares": {"O": 0.96, "Si": 0.0, "Hf": 0.04, "Ra": 0.0, "Dy": 0.0}, "lowest_empty_state_shares": {"O": 0.72, "Si": 0.17, "Hf": 0.01, "Ra": 0.09, "Dy": 0.01}, "threshold_shift_V": -2.072, "largest_force_left_eV_per_angstrom": 0.116, "dopants": {"Dy": {"effective_coordination_number": 5.21, "oxygen_bond_angstrom": 2.257, "share_of_its_oxygens_on_Si": 0.83, "share_of_its_oxygens_on_Hf": 0.33}, "Ra": {"effective_coordination_number": 6.15, "oxygen_bond_angstrom": 2.823, "share_of_its_oxygens_on_Si": 0.42, "share_of_its_oxygens_on_Hf": 0.71}}, "Si_O_Si_bridges": 41, "oxygens_on_one_Si": 14, "O_O_bonds": 0}, "structure_from_the_learned_potentials": {"cell_angstrom": [10.5, 10.5, 30.0], "elements": "O O Si O O O O Si O O O Si O O O Si O Si Si O O O O O O O Si O Si Si O O O Si O O Si O Si O Si O O O O Si O O Si O Si O O O O Si O O Si O O Si Si O O Si Si O Si Si O O O O Hf O O O O O O O O O Hf Hf O Hf Hf O O Hf O Hf O O O Hf O Hf Hf O O O O O O Hf Hf O O O Hf Hf O O Hf O Hf O O Hf O O O Hf O O O O Hf Hf O Hf O O O Hf O O O O Hf Hf O O Ra Ra O O Ra Ra O O Dy Ra O O Dy O Ra", "tags": "10001001100001100100101100100110101011111001100111110011100001001111001122121112221222121112211211212121222122111212121122221221111222112111212111111111111111111", "positions_angstrom": [[7.708, 7.239, 10.375], [10.329, 9.98, 5.522], [3.38, 1.358, 6.225], [6.757, 5.049, 8.419], [3.802, 8.71, 10.122], [6.169, 8.656, 5.722], [4.841, 9.188, 7.904], [1.815, 7.028, 12.812], [4.413, 6.192, 9.447], [3.032, 5.545, 5.297], [8.821, 7.913, 5.598], [7.364, 7.682, 6.265], [7.902, 3.769, 6.45], [0.773, 9.538, 10.056], [0.361, 0.371, 12.457], [0.332, 0.782, 6.34], [10.494, 8.426, 7.63], [3.909, 2.169, 9.274], [10.331, 9.633, 8.72], [9.469, 2.91, 8.446], [9.182, 4.12, 10.926], [4.723, 3.605, 9.046], [2.698, 6.649, 11.476], [4.813, 0.812, 9.744], [10.488, 4.592, 6.742], [1.016, 7.548, 5.331], [10.202, 3.562, 9.735], [3.54, 8.05, 5.959], [9.413, 3.357, 6.886], [3.999, 7.206, 10.684], [3.334, 6.004, 16.355], [0.295, 0.471, 7.944], [0.276, 2.423, 10.81], [10.304, 8.426, 6.0], [6.397, 9.378, 9.923], [1.853, 0.997, 5.905], [5.15, 2.787, 14.668], [7.49, 6.544, 12.832], [6.728, 6.508, 11.475], [2.792, 7.175, 14.06], [10.416, 4.836, 14.148], [9.912, 2.078, 6.018], [6.963, 6.157, 5.962], [0.61, 5.992, 13.207], [0.815, 4.621, 9.226], [3.625, 4.202, 6.063], [1.872, 6.428, 7.462], [0.292, 3.428, 13.211], [7.605, 8.469, 9.326], [3.014, 2.515, 10.522], [5.487, 4.97, 9.421], [6.111, 1.454, 14.478], [3.558, 1.579, 7.832], [3.666, 2.724, 5.374], [8.56, 2.076, 12.609], [4.884, 9.697, 9.422], [0.427, 4.913, 15.663], [4.324, 0.111, 5.758], [2.386, 6.914, 5.979], [5.187, 4.408, 6.431], [7.48, 7.823, 7.865], [1.283, 9.832, 11.606], [4.714, 9.126, 6.303], [2.556, 3.998, 7.287], [3.887, 2.611, 13.659], [3.768, 7.262, 15.387], [9.731, 2.969, 12.011], [6.234, 5.009, 10.892], [6.7, 4.818, 6.808], [1.29, 4.928, 7.698], [2.744, 10.467, 11.779], [8.829, 9.532, 9.339], [6.379, 5.725, 24.639], [1.129, 8.479, 22.878], [4.594, 3.347, 20.494], [1.12, 5.751, 22.687], [8.197, 7.617, 15.287], [2.244, 6.876, 19.988], [3.557, 8.67, 16.112], [4.633, 8.481, 22.866], [4.631, 0.506, 22.681], [6.379, 0.475, 24.634], [7.866, 3.836, 19.234], [2.876, 5.726, 24.632], [9.881, 9.599, 23.176], [8.127, 1.762, 24.271], [7.671, 7.367, 19.736], [8.128, 7.011, 24.268], [1.165, 5.252, 20.323], [0.961, 9.139, 18.654], [8.416, 9.527, 18.08], [4.629, 1.764, 24.265], [4.627, 3.23, 22.876], [7.867, 2.555, 20.794], [1.907, 4.395, 18.595], [9.878, 8.164, 24.703], [6.234, 3.939, 14.177], [8.646, 5.688, 20.206], [6.376, 8.166, 24.69], [4.632, 0.176, 20.441], [4.628, 7.016, 24.26], [8.854, 3.13, 16.75], [6.376, 2.916, 24.7], [6.921, 1.625, 17.334], [1.124, 3.227, 22.875], [9.876, 5.722, 24.639], [8.135, 8.476, 22.878], [0.278, 3.662, 17.376], [9.874, 4.346, 23.168], [9.875, 2.914, 24.696], [6.355, 9.566, 21.017], [10.268, 6.819, 20.612], [8.158, 9.392, 20.074], [2.875, 4.347, 23.168], [9.876, 9.423, 21.042], [2.882, 8.166, 24.689], [3.362, 4.248, 17.188], [9.882, 0.474, 24.647], [8.858, 0.995, 17.585], [6.018, 1.824, 20.704], [2.876, 2.915, 24.695], [2.882, 9.598, 23.164], [8.134, 0.5, 22.69], [4.63, 5.751, 22.683], [8.456, 1.005, 19.742], [1.127, 1.762, 24.267], [2.883, 0.474, 24.632], [4.785, 9.749, 18.752], [6.406, 4.335, 21.109], [0.157, 1.769, 18.027], [6.739, 3.609, 17.61], [6.379, 4.347, 23.17], [8.125, 3.223, 22.876], [1.126, 7.013, 24.267], [9.781, 4.138, 21.072], [8.915, 0.498, 15.591], [8.126, 5.75, 22.686], [1.15, 8.528, 20.457], [4.937, 4.178, 18.66], [2.928, 4.347, 21.061], [1.124, 0.504, 22.686], [2.951, 9.51, 20.997], [6.385, 9.599, 23.165], [7.113, 6.024, 14.804], [2.049, 2.99, 16.473], [10.04, 5.238, 18.653], [6.113, 9.511, 16.473], [6.073, 2.297, 11.749], [8.814, 4.686, 14.195], [4.867, 3.135, 16.246], [10.215, 7.472, 17.024], [4.874, 7.122, 20.238], [1.022, 8.395, 12.416], [7.043, 5.263, 16.655], [2.163, 1.926, 12.399], [2.49, 0.393, 17.516], [5.305, 7.28, 11.64], [5.331, 7.027, 14.953], [8.127, 2.441, 14.806], [3.625, 1.772, 19.751], [8.832, 9.309, 13.296]]}, "structure_after_r2SCAN": {"cell_angstrom": [10.5, 10.5, 30.0], "elements": "O O Si O O O O Si O O O Si O O O Si O Si Si O O O O O O O Si O Si Si O O O Si O O Si O Si O Si O O O O Si O O Si O Si O O O O Si O O Si O O Si Si O O Si Si O Si Si O O O O Hf O O O O O O O O O Hf Hf O Hf Hf O O Hf O Hf O O O Hf O Hf Hf O O O O O O Hf Hf O O O Hf Hf O O Hf O Hf O O Hf O O O Hf O O O O Hf Hf O Hf O O O Hf O O O O Hf Hf O O Ra Ra O O Ra Ra O O Dy Ra O O Dy O Ra", "tags": "10001001100001100100101100100110101011111001100111110011100001001111001122121112221222121112211211212121222122111212121122221221111222112111212111111111111111111", "positions_angstrom": [[7.74, 7.233, 10.364], [10.329, 9.98, 5.522], [3.38, 1.358, 6.225], [6.757, 5.049, 8.419], [3.82, 8.673, 10.102], [6.169, 8.656, 5.722], [4.841, 9.188, 7.904], [1.876, 6.888, 12.784], [4.45, 6.195, 9.407], [3.032, 5.545, 5.297], [8.821, 7.913, 5.598], [7.364, 7.682, 6.265], [7.902, 3.769, 6.45], [0.768, 9.469, 10.043], [0.432, 0.286, 12.453], [0.332, 0.782, 6.34], [10.494, 8.426, 7.63], [3.93, 2.152, 9.286], [10.331, 9.633, 8.72], [9.469, 2.91, 8.446], [9.245, 3.976, 10.975], [4.723, 3.605, 9.046], [2.748, 6.561, 11.422], [4.841, 0.801, 9.722], [10.488, 4.592, 6.742], [1.016, 7.548, 5.331], [10.242, 3.495, 9.751], [3.54, 8.05, 5.959], [9.413, 3.357, 6.886], [4.036, 7.177, 10.672], [3.496, 5.728, 16.289], [0.295, 0.471, 7.944], [0.343, 2.294, 10.718], [10.304, 8.426, 6.0], [6.399, 9.362, 9.91], [1.853, 0.997, 5.905], [5.322, 2.525, 14.591], [7.567, 6.44, 12.798], [6.772, 6.473, 11.466], [2.884, 6.943, 14.008], [10.533, 4.652, 14.096], [9.912, 2.078, 6.018], [6.963, 6.157, 5.962], [0.676, 5.839, 13.143], [0.816, 4.593, 9.215], [3.625, 4.202, 6.063], [1.872, 6.428, 7.462], [0.433, 3.246, 13.159], [7.615, 8.466, 9.332], [3.034, 2.486, 10.526], [5.493, 4.96, 9.424], [6.269, 1.192, 14.391], [3.558, 1.579, 7.832], [3.666, 2.724, 5.374], [8.675, 1.87, 12.573], [4.888, 9.687, 9.432], [0.561, 4.702, 15.598], [4.324, 0.111, 5.758], [2.386, 6.914, 5.979], [5.187, 4.408, 6.431], [7.48, 7.823, 7.865], [1.317, 9.734, 11.603], [4.714, 9.126, 6.303], [2.556, 3.998, 7.287], [4.064, 2.387, 13.572], [3.896, 6.998, 15.324], [9.846, 2.765, 11.997], [6.258, 4.988, 10.872], [6.7, 4.818, 6.808], [1.29, 4.928, 7.698], [2.788, 10.348, 11.728], [8.815, 9.556, 9.287], [6.639, 5.332, 24.613], [1.388, 8.086, 22.852], [4.845, 2.985, 20.458], [1.38, 5.358, 22.661], [8.276, 7.338, 15.286], [2.519, 6.484, 20.008], [3.732, 8.426, 16.006], [4.892, 8.087, 22.841], [4.891, 0.112, 22.656], [6.639, 0.081, 24.608], [8.097, 3.508, 19.176], [3.136, 5.333, 24.607], [10.141, 9.205, 23.15], [8.387, 1.368, 24.245], [8.001, 7.028, 19.661], [8.387, 6.617, 24.243], [1.434, 4.878, 20.278], [1.181, 8.717, 18.64], [8.617, 9.257, 18.021], [4.888, 1.37, 24.239], [4.887, 2.836, 22.85], [8.142, 2.24, 20.75], [2.146, 4.043, 18.537], [10.138, 7.77, 24.677], [6.376, 3.69, 14.074], [8.895, 5.337, 20.218], [6.636, 7.773, 24.664], [4.895, -0.189, 20.403], [4.888, 6.622, 24.234], [9.075, 2.86, 16.684], [6.636, 2.522, 24.674], [7.125, 1.376, 17.239], [1.384, 2.833, 22.85], [10.136, 5.328, 24.613], [8.394, 8.082, 22.852], [0.497, 3.361, 17.297], [10.134, 3.952, 23.143], [10.135, 2.52, 24.67], [6.627, 9.196, 20.988], [10.533, 6.424, 20.613], [8.41, 9.078, 20.022], [3.135, 3.954, 23.143], [10.117, 9.04, 21.006], [3.142, 7.772, 24.664], [3.563, 3.964, 17.113], [10.142, 0.08, 24.622], [9.055, 0.724, 17.536], [6.288, 1.481, 20.677], [3.136, 2.522, 24.67], [3.141, 9.205, 23.139], [8.394, 0.106, 22.665], [4.89, 5.357, 22.657], [8.709, 0.69, 19.696], [1.387, 1.369, 24.242], [3.143, 0.081, 24.606], [5.065, 9.405, 18.722], [6.678, 3.991, 21.077], [0.373, 1.463, 17.913], [6.915, 3.324, 17.596], [6.638, 3.954, 23.144], [8.385, 2.829, 22.85], [1.385, 6.619, 24.241], [9.991, 3.726, 21.053], [9.07, 0.265, 15.527], [8.386, 5.357, 22.661], [1.416, 8.141, 20.429], [5.133, 3.85, 18.625], [3.173, 3.952, 21.037], [1.384, 0.11, 22.661], [3.212, 9.134, 20.965], [6.645, 9.205, 23.139], [7.228, 5.769, 14.76], [2.245, 2.75, 16.343], [10.287, 4.854, 18.659], [6.289, 9.277, 16.353], [6.257, 2.306, 11.679], [8.936, 4.476, 14.103], [5.049, 2.856, 16.165], [10.178, 7.112, 17.147], [5.147, 6.765, 20.226], [1.102, 8.282, 12.411], [7.187, 4.939, 16.576], [2.295, 1.802, 12.424], [2.698, 0.029, 17.519], [5.35, 7.255, 11.616], [5.439, 6.728, 14.852], [8.258, 2.195, 14.785], [3.894, 1.415, 19.724], [8.986, 9.067, 13.428]]}, "notes_on_the_results": {"known_limit": "Where our DFT code holds a lanthanide's 4f shell in the core, it uses pslibrary's PAW files with an added f projector. That projector was set by agreement with VASP, so a repeat in VASP isn't wholly independent. "}, "run_times": ["melt and quench of 2 cells with the learned potential PET-MAD, 64 runs (161 atoms): 2,037 to 5,938 s each on 4 vCPUs (AMD EPYC, Intel Xeon).", "r²SCAN relaxation in our DFT code, 127 runs (161 atoms): 320 to 2,757 s each on 16 vCPUs (AMD EPYC, Intel Xeon).", "HSE06 single point in our DFT code, 4 runs (161 atoms): 553 to 1,303 s each on 16 vCPUs (AMD EPYC, Intel Xeon)."]}